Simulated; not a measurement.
{"formula": "Ca2LaPt", "space_group": "Pnma", "property": "electric field gradients and quadrupole couplings", "method": {"name": "r²SCAN", "program": "dft", "known_error": "These runs use the DFT code's usual PAW data, as the ground state did."}, "notes": ["The gradients are for atoms at rest. Vzz is the tensor's principal value of largest size. A coupling is the size of eQVzz/h, for the isotope's tabulated quadrupole moment Q (Stone, IAEA, INDC(NDS)-0833, 2021).", "Spin–orbit coupling is left out, which can move the gradients at and beside Pt. In our tests it moved some heavy elements' by next to nothing, and Bi's in Bi₂Se₃ by over half.", "We haven't compared a gradient at Pt with measurement, so the known error doesn't cover it.", "The gradients are those of the magnetic state, whose order, uneven filling of the orbitals or slight distortion can give a site a gradient or an asymmetry that the structure's symmetry forbids. Where it makes a site's atoms differ, the largest is given. An NQR line leaves out the hyperfine field of that order, which would split it."], "caution": "Some of these results are doubtful; see the notes after them.", "values": {"sites": {"Ca": {"Vzz_1e21_V_per_m2": 1.52, "asymmetry": 0.82, "isotope": "43Ca", "quadrupole_coupling_size_MHz": 1.5, "highest_NQR_line_MHz": 0.298}, "La": {"Vzz_1e21_V_per_m2": -6.33, "asymmetry": 0.62, "isotope": "139La", "quadrupole_coupling_size_MHz": 31.5, "highest_NQR_line_MHz": 6.48}, "Pt": {"Vzz_1e21_V_per_m2": -22.5, "asymmetry": 0.84, "Vzz_axis": "along b"}}}, "structure": {"cell": {"a": 7.649, "b": 9.935, "c": 6.641}, "sites": [["Ca", "8d", 0.1711, 0.0684, 0.167], ["La", "4c", 0.047, 0.25, 0.6443], ["Pt", "4c", 0.3786, 0.25, 0.4596]], "relaxed_in": "r²SCAN", "starting_structure": "a calculated one from the Alexandria database"}, "ground_state": {"method": "r²SCAN", "program": "dft", "energy_above_hull_meV_per_atom": 44, "magnetic_order": "ferromagnetic", "kind_of_order_is_decided_in_this_method": false}, "notes_on_the_results": {"notes": ["By Löwdin's projections in the DFT code, Pt's d orbitals hold 9.08 electrons, and dxy + dx²−y² − (dxz + dyz)/2 − dz² is −0.08, with z along the axis of Vzz. These counts move charge from anions to cations, so they compare only between sites with like neighbours, and to about 0.03 electron. A positive imbalance makes Vzz more positive, but uneven p orbitals, which aren't counted, often outweigh it.", "The gradient at Pt is what is left of large parts that cancel.", "At Ca and La, a coarser mesh of k-points may change the gradient by up to a quarter, or by 0.04 × 10²¹ V/m² where it is small.", "Where the asymmetry is near 1, Vzz's sign and axis say little.", "The remaining notes are on the crystal's structure and ground state.", "The magnetic order is undecided, since a rougher run with opposed spins, which are slight within the atomic spheres, ended near or below parallel spins and wasn't followed up. DFT often gives a metal weak moments that the real one lacks, so this one's may not be real."]}, "run_times": {"this_property": ["r²SCAN single point with electric field gradients (16 atoms, 400 k-points, spin-polarised): 7.2 min on 16 vCPUs (Intel Xeon).", "r²SCAN single point with electric field gradients on a coarser k-mesh as a check (16 atoms, 180 k-points, spin-polarised): 2.0 min on 16 vCPUs (Intel Xeon).", "r²SCAN single point (16 atoms, 180 k-points, spin-polarised): 2.3 min on 16 vCPUs (Intel Xeon).", "Together these used 3.1 vCPU-hours."]}}